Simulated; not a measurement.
{"formula": "Ca3Ir4In7", "space_group": "C2/m", "property": "Mössbauer parameters", "of": {"nucleus": "193Ir"}, "method": {"name": "r²SCAN", "program": "dft", "known_error": "These runs use's own PAW data, which differ from the ground state's."}, "notes": ["Spin–orbit coupling is left out, which can move the gradients at and beside Ir and In. In our tests it moved some heavy elements' by next to nothing, and Bi's in Bi₂Se₃ by over half."], "values": {"sites": {"Ir1": {"isomer_shift_mm_per_s": 0.19, "quadrupole_splitting_mm_per_s": 2.34, "Vzz_1e21_V_per_m2": 14.3, "asymmetry": 0.6, "Vzz_axis": "at 79° to its shortest bond (to In)"}, "Ir2": {"isomer_shift_mm_per_s": 0.42, "quadrupole_splitting_mm_per_s": -1.61, "Vzz_1e21_V_per_m2": -10.4, "asymmetry": 0.03, "Vzz_axis": "at 25° to its shortest bond (to In)"}}, "mean_isomer_shift_mm_per_s": 0.3}, "structure": {"cell": {"a": 16.545, "b": 4.446, "c": 9.987, "beta": 122.75}, "sites": [["Ca", "2a", 0, 0, 0], ["Ca", "4i", 0.3056, 0, 0.2928], ["Ir", "4i", 0.1133, 0, 0.8233], ["Ir", "4i", 0.3345, 0, 0.7206], ["In", "2c", 0, 0, 0.5], ["In", "4i", 0.1656, 0, 0.4287], ["In", "4i", 0.3131, 0, 0.9691], ["In", "4i", 0.497, 0, 0.7249]], "relaxed_in": "r²SCAN", "starting_structure": "a calculated one from the Alexandria database"}, "ground_state": {"method": "r²SCAN", "program": "dft", "energy_above_hull_meV_per_atom": 77, "magnetic_order": "none"}, "notes_on_the_results": {"notes": ["The parameters are for atoms at rest. Velocities are for the γ ray of 73 keV. The splitting has the sign of eQVzz, for the ground level's tabulated quadrupole moment Q of +751 mb (Stone, IAEA, INDC(NDS)-0833, 2021). A site's number counts its element's sites in the structure's order.", "By Löwdin's projections in the DFT code, Ir1's d orbitals hold 8.30 electrons, and dxy + dx²−y² − (dxz + dyz)/2 − dz² is −0.16, with z along the axis of Vzz; Ir2's d orbitals hold 8.30 electrons, and dxy + dx²−y² − (dxz + dyz)/2 − dz² is +0.06, with z along the axis of Vzz. These counts move charge from anions to cations, so they compare only between sites with like neighbours, and to about 0.03 electron. A positive imbalance makes Vzz more positive, but uneven p orbitals, which aren't counted, often outweigh it.", "The isomer shift is against Ir metal, from the density at the nucleus by a straight line that is fitted to the measured shifts of 7 sites. So few sites make the known error itself unsure, and five of them are complex ions, which we calculated in salts of our own choice."]}, "run_times": {"this_property": ["r²SCAN single point with electric field gradients (14 atoms, 675 k-points): 47 s on 16 vCPUs (Intel Xeon).", "r²SCAN single point with electric field gradients on a coarser k-mesh as a check (14 atoms, 288 k-points): 44 s on 4 vCPUs (Intel Xeon).", "r²SCAN single point (14 atoms, 288 k-points): 28 s on 16 vCPUs (Intel Xeon).", "Together these used 23 vCPU-minutes."]}}